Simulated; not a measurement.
{"property": "hyperfine couplings of a paramagnetic defect, as ESR and ENDOR would see them", "host": "α-Al₂O₃", "formula": "Al2O3", "defect": "La on a site of Al next to an interstitial Cu", "symbol": "La_Al–Cu_i", "charge": 0, "spin_S": "1/2", "method": "Every coupling is calculated by DFT, and not measured, in the plane-wave PAW program VASP 6.6.1 (a patched build), with the tensors as in Szász, Hornos, Marsman and Gali (Phys. Rev. B 88, 075202). Each is under its method's name: the screened hybrid HSE06; DD-PBE0, an unscreened hybrid with a share of 1/ε∞ = 0.322 of exact exchange (with ε∞ from r²SCAN in our DFT code); the meta-GGA r²SCAN; or the GGA PBEsol. With less exact exchange a trapped carrier tends to spread further. The cell has 190 sites, on r²SCAN's lattice from our DFT code, with the Γ point alone, a cutoff of 450 eV and the PAW files Al_GW, Cu_pv, La_GW and O. The starting structure and the spin came from an earlier search over sites, shapes and spins, in r²SCAN and HSE06 in our DFT code. HSE06 relaxed it at that spin, aiming at forces under 0.05 eV/Å. Each method was then made self-consistent at that one structure and spin, from HSE06's orbitals. The contact term includes VASP's perturbative term for the core's polarisation at Cu and O, which VASP finds with a GGA's potential in every method. It leaves out the frozen core's polarisation at Al and La. No quadrupole coupling is given for La, as the field gradient there depends too much on the PAW file or on spin–orbit coupling. The calculation is scalar-relativistic, with no spin–orbit coupling, and so has no g shift and no orbital term. It has no vibrations either. Nuclear spins, moments and abundances are from EasySpin's table, after Stone (IAEA INDC(NDS)-0658 and 0650).", "lab_check": "For transition-metal guests' own nuclei, the method missed its check against 28 measured couplings: HSE06's median error in a coupling's size was 39%, with 8 within 30%. DD-PBE0's was 39%, r²SCAN's 51% and PBEsol's 48%. Even the 16 d³ and d⁵ ions of V to Fe, which have little orbital moment, were all too small in size in HSE06, by 30 to 57%. The 5 d⁷ and d⁸ ions of Co, Ni and Cu, whose orbital term is left out, were all too large, by 15 to 216%. For nuclei other than transition-metal guests' own, the method passed its check against 73 measured couplings of 45 centres: HSE06's median error in a coupling's size was 7%, with 65 within 30%. DD-PBE0's was 7%, r²SCAN's 10% and PBEsol's 19%. HSE06's median error in 16 measured quadrupole couplings' sizes was 8%, and 58 of 71 centres had the point group of their source's model. Signs weren't checked, and many of the measured values were read from abstracts or from others' tables. Another 8 measured centres have no finished calculation.", "known_error": "In tests in HSE06 on a few centres, the largest coupling of the atom with the most spin changed by up to 7% in a cell twice as large (5 centres, in SiC, AlN, Si₃N₄ and HfO₂), by up to 3% with a higher cutoff and finer grids (9 centres), and by under 1% when relaxed further (10). In the first two of those tests, weaker couplings changed by up to 11% and 6%. All of those were at the Γ point. For five more centres in smaller cells of InGaZnO₄, In₂O₃ and ZnO, three of them at a mean-value point, the higher cutoff and finer grids changed none by over 4%. In narrower gaps the spin reaches further, and the errors are larger: for Se⁺ in Si, in PBEsol, 512 sites on a mesh changed the nearest Si's coupling by about 20%, and a weaker one by over a factor of two. Each PAW file was tested on a few small radicals or free ions, against all-electron X2C in PySCF in the same functional, with the coupling's operator by our own code. Each isotope below has VASP's error in a for the worst test with s-like spin, and for the worst with pure p or d spin, whose a comes from polarisation alone, where there was such a test. Those errors are percentages of the all-electron HSE06 value, and a positive one lies on the side away from zero. With p or d spin, much of r²SCAN's and PBEsol's difference from HSE06 in a is this error in the core's treatment, so b and the atoms' spins compare the functionals more fairly. The field gradients weren't tested in that way. Quadrupole couplings of B, Zn, Ga, Ge and In may be somewhat off. Searching 61 defects again, with three times the random moves, found a lower state at 7 of their 183 stable charges (4%).", "definitions": "Couplings are for H = S·A·I, with the state's whole spin S, and include the sign of the isotope's magnetic moment. The isotropic part a is the contact term. The axial part b is half of the dipolar principal value of largest size, so an axial tensor has a + 2b along its axis and a − b across it. At g = 2, 28.0 MHz splits a line by 1 mT. Vzz is the electric field gradient's principal value of largest size, and η is |Vxx − Vyy|/|Vzz|. In the methods other than HSE06, b and Vzz are from the principal values whose axes lie nearest to HSE06's. An atom's spin is the net spin, in electrons, of all the space that is nearer to it than to any other atom, so a vacancy's is shared among its neighbours. The parts by angular momentum are those within its PAW sphere, which misses much of a diffuse orbital and can take in some of a neighbour's. Places are in Å from the defect's middle. They and the axes are in the Cartesian frame of the primitive cell below. A small v is a vacancy.", "notes": ["In the search this charge was never the lowest, at any Fermi level in the gap, so it would be seen only out of equilibrium, as after light or irradiation.", "The quadrupole coupling of Al may be somewhat too small, through its PAW file."], "structure_in_HSE06": {"in_words": "One La lies 0.53 Å from a 6-fold site of Al, with 9 O at 2.15 to 2.95 Å and 1 Cu at 2.78 Å. One Cu lies between the sites, with 6 O at 1.95 to 2.53 Å and 4 Al at 2.17 to 2.52 Å. Those two atoms are 2.78 Å apart. Of the host's other atoms, these have drawn apart: Al–O from 1.86 to 2.65 Å.", "atoms_as_element_x_y_z_spin": ["La 1.27 -0.45 0.33 0.08", "Cu -1.27 0.45 -0.33 0.28", "O -2.08 -1.01 0.68 0.14", "O -2.75 0.85 -1.61 0.00", "O -0.25 -0.58 -1.70 0.02", "O 0.12 -2.24 0.68 0.01", "O 3.40 -0.55 0.67 0.01", "Al -1.02 1.20 1.70 0.20", "O 0.54 1.55 0.76 0.08", "Al -1.04 0.94 -2.56 0.00", "O -2.02 2.48 0.71 0.06", "O 2.03 0.91 -1.59 0.00", "O 2.12 -1.76 -1.60 0.00", "Al -3.58 -0.54 -0.18 0.00", "Al -1.22 -2.05 -0.68 0.00", "O -0.33 2.45 -1.57 0.02"]}, "spin_on_all_atoms_by_element": {"HSE06": {"Al": 0.23, "Cu": 0.28, "La": 0.08, "O": 0.41}, "DD-PBE0": {"Al": 0.23, "Cu": 0.28, "La": 0.08, "O": 0.41}, "r²SCAN": {"Al": 0.21, "Cu": 0.27, "La": 0.1, "O": 0.41}, "PBEsol": {"Al": 0.21, "Cu": 0.26, "La": 0.09, "O": 0.44}}, "isotopes": {"⁶³Cu": {"I": "3/2", "γ/2π_MHz/T": 11.3, "Q_barn": -0.22, "natural_abundance_percent": 69.17, "tests_on_radicals": {"with pure d spin": {"all_electron_a_in_HSE06_MHz": -367, "VASP's_error_percent": {"HSE06": -21, "r²SCAN": 2}}, "with s-like spin": {"all_electron_a_in_HSE06_MHz": 5937, "VASP's_error_percent": {"HSE06": 1, "r²SCAN": 1, "PBEsol": 3}}, "VASP's_error_in_b_in_HSE06_percent": 6}}, "¹³⁹La": {"I": "7/2", "γ/2π_MHz/T": 6.061, "Q_barn": 0.2, "natural_abundance_percent": 99.91, "tests_on_radicals": {"with pure d spin": "none", "with s-like spin": {"all_electron_a_in_HSE06_MHz": 2920, "VASP's_error_percent": {"HSE06": -8, "r²SCAN": -11, "PBEsol": -17}}, "VASP's_error_in_b_in_HSE06_percent": -2}}, "²⁷Al": {"I": "5/2", "γ/2π_MHz/T": 11.103, "Q_barn": 0.1466, "natural_abundance_percent": 100.0, "tests_on_radicals": {"with s-like spin": {"all_electron_a_in_HSE06_MHz": 640, "VASP's_error_percent": {"HSE06": -1, "r²SCAN": -5, "PBEsol": 0}}, "with pure p spin": {"all_electron_a_in_HSE06_MHz": -118, "VASP's_error_percent": {"HSE06": 4, "r²SCAN": 11, "PBEsol": -4}}, "VASP's_error_in_b_in_HSE06_percent": 0}}, "¹⁷O": {"I": "5/2", "γ/2π_MHz/T": -5.774, "Q_barn": -0.0256, "natural_abundance_percent": 0.038, "tests_on_radicals": {"with s-like spin": {"all_electron_a_in_HSE06_MHz": -275, "VASP's_error_percent": {"HSE06": 3, "r²SCAN": 15, "PBEsol": 6}}, "with pure p spin": {"all_electron_a_in_HSE06_MHz": -58.8, "VASP's_error_percent": {"HSE06": 5, "r²SCAN": 69, "PBEsol": 19}}, "VASP's_error_in_b_in_HSE06_percent": 2}}}, "about_the_shells": "No symmetry was imposed on the runs. The approximate point group has those of the crystal's operations that keep the nearby atoms within 0.07 Å (0.2 Å in a flexible network, if its bonds match), and the main spins and their couplings within 15%, in HSE06 or on a mesh if one was run. Spins and tensors are averaged over it, since the supercell and its k-point often have less symmetry than the defect. Where they split like nuclei by more than that, the group found is too low. A shell is the nuclei of one element that lie about as far from the defect's middle and whose principal values match within about 5% of the largest, by symmetry or by chance. Its values are their mean, and its place, neighbours and axis are those of one of them. Only the defect's own atoms, those with the most spin and the most strongly coupled are given, and none that lies nearly as close to the defect's image in the next cell. The values are for one frozen structure, whose spin can be gathered on fewer atoms than ESR finds. A real centre that hops or tunnels between like distortions shows their average, and one on another of the host's sites may differ.", "approximate_point_group": "C1", "shells": [{"nucleus": "⁶³Cu", "count": 1, "role": "the defect's own and the one with the most spin in HSE06", "place_Å": "-1.27 0.45 -0.33", "neighbours": "3 O at 1.95 to 2.00 Å and 1 Al at 2.17 Å", "spin_on_each_atom": {"HSE06": 0.276, "DD-PBE0": 0.277, "r²SCAN": 0.274, "PBEsol": 0.261}, "spin_in_its_sphere_in_HSE06": {"s": 0.109, "p": 0.036, "d": 0.004}, "isotropic_a_MHz": {"HSE06": 2934, "DD-PBE0": 2913, "r²SCAN": 3060, "PBEsol": 2862}, "core's_part_of_a_in_HSE06_MHz": 18.0, "axial_b_MHz": {"HSE06": 58.7, "DD-PBE0": 62.6, "r²SCAN": 56.9, "PBEsol": 43.4}, "principal_values_in_HSE06_MHz": [3052, 2894, 2857], "axis_of_b_in_HSE06": "0.49 0.31 0.82", "quadrupole_coupling_eQVzz/h_MHz": {"HSE06": 14.7, "DD-PBE0": 16.8, "r²SCAN": 13.7, "PBEsol": 8.17}, "η_in_HSE06": 0.38}, {"nucleus": "¹³⁹La", "count": 1, "role": "the defect's own", "place_Å": "1.27 -0.45 0.33", "from_the_nearest_atom_with_the_most_spin_Å": 2.78, "neighbours": "9 O at 2.15 to 2.95 Å", "spin_on_each_atom": {"HSE06": 0.084, "DD-PBE0": 0.08, "r²SCAN": 0.098, "PBEsol": 0.091}, "spin_in_its_sphere_in_HSE06": {"s": 0.003, "p": 0.008, "d": 0.029, "f": 0.03}, "isotropic_a_MHz": {"HSE06": 130, "DD-PBE0": 125, "r²SCAN": 167, "PBEsol": 146}, "axial_b_MHz": {"HSE06": 19.6, "DD-PBE0": 20.3, "r²SCAN": 18.1, "PBEsol": 17.3}, "principal_values_in_HSE06_MHz": [169, 113, 108], "axis_of_b_in_HSE06": "0.99 -0.13 0.01"}, {"nucleus": "²⁷Al", "count": 1, "place_Å": "-1.02 1.20 1.70", "from_the_nearest_atom_with_the_most_spin_Å": 2.17, "neighbours": "5 O at 1.81 to 1.99 Å and 1 Cu at 2.17 Å", "spin_on_each_atom": {"HSE06": 0.196, "DD-PBE0": 0.206, "r²SCAN": 0.183, "PBEsol": 0.15}, "spin_in_its_sphere_in_HSE06": {"s": 0.058, "p": 0.061, "d": 0.017}, "isotropic_a_MHz": {"HSE06": 549, "DD-PBE0": 579, "r²SCAN": 490, "PBEsol": 431}, "axial_b_MHz": {"HSE06": 25.8, "DD-PBE0": 27.4, "r²SCAN": 24.3, "PBEsol": 19.2}, "principal_values_in_HSE06_MHz": [601, 523, 523], "axis_of_b_in_HSE06": "0.18 0.68 0.71", "quadrupole_coupling_eQVzz/h_MHz": {"HSE06": -12.1, "DD-PBE0": -12.5, "r²SCAN": -12.0, "PBEsol": -10.8}, "η_in_HSE06": 0.48}, {"nucleus": "¹⁷O", "count": 1, "place_Å": "-2.08 -1.01 0.68", "from_the_nearest_atom_with_the_most_spin_Å": 1.95, "neighbours": "3 Al at 1.78 to 1.92 Å and 1 Cu at 1.95 Å", "spin_on_each_atom": {"HSE06": 0.143, "DD-PBE0": 0.144, "r²SCAN": 0.143, "PBEsol": 0.138}, "spin_in_its_sphere_in_HSE06": {"s": 0.019, "p": 0.102}, "isotropic_a_MHz": {"HSE06": -174, "DD-PBE0": -177, "r²SCAN": -173, "PBEsol": -160}, "core's_part_of_a_in_HSE06_MHz": 16.0, "axial_b_MHz": {"HSE06": -22.1, "DD-PBE0": -22.2, "r²SCAN": -22.2, "PBEsol": -20.9}, "principal_values_in_HSE06_MHz": [-218, -152, -152], "axis_of_b_in_HSE06": "0.55 0.82 -0.15", "quadrupole_coupling_eQVzz/h_MHz": {"HSE06": 2.37, "DD-PBE0": 2.5, "r²SCAN": 2.17, "PBEsol": 1.85}, "η_in_HSE06": 0.88}, {"nucleus": "¹⁷O", "count": 1, "place_Å": "0.54 1.55 0.76", "from_the_nearest_atom_with_the_most_spin_Å": 2.38, "neighbours": "3 Al at 1.77 to 1.87 Å and 1 La at 2.18 Å", "spin_on_each_atom": {"HSE06": 0.082, "DD-PBE0": 0.083, "r²SCAN": 0.078, "PBEsol": 0.072}, "spin_in_its_sphere_in_HSE06": {"s": 0.01, "p": 0.046}, "isotropic_a_MHz": {"HSE06": -97.1, "DD-PBE0": -100, "r²SCAN": -93.4, "PBEsol": -82.5}, "core's_part_of_a_in_HSE06_MHz": 7.0, "axial_b_MHz": {"HSE06": -10.6, "DD-PBE0": -10.9, "r²SCAN": -10.4, "PBEsol": -9.03}, "principal_values_in_HSE06_MHz": [-118, -86.8, -86.2], "axis_of_b_in_HSE06": "0.88 0.43 0.18", "quadrupole_coupling_eQVzz/h_MHz": {"HSE06": 3.37, "DD-PBE0": 3.37, "r²SCAN": 3.37, "PBEsol": 3.39}, "η_in_HSE06": 0.75}, {"nucleus": "¹⁷O", "count": 1, "place_Å": "-2.02 2.48 0.71", "from_the_nearest_atom_with_the_most_spin_Å": 2.4, "neighbours": "4 Al at 1.85 to 1.99 Å", "spin_on_each_atom": {"HSE06": 0.055, "DD-PBE0": 0.056, "r²SCAN": 0.056, "PBEsol": 0.055}, "spin_in_its_sphere_in_HSE06": {"s": 0.007, "p": 0.035}, "isotropic_a_MHz": {"HSE06": -70.3, "DD-PBE0": -70.7, "r²SCAN": -71.0, "PBEsol": -68.1}, "core's_part_of_a_in_HSE06_MHz": 5.43, "axial_b_MHz": {"HSE06": -7.94, "DD-PBE0": -8.04, "r²SCAN": -8.1, "PBEsol": -7.45}, "principal_values_in_HSE06_MHz": [-86.2, -62.5, -62.2], "axis_of_b_in_HSE06": "-0.31 0.93 0.20", "quadrupole_coupling_eQVzz/h_MHz": {"HSE06": 2.42, "DD-PBE0": 2.47, "r²SCAN": 2.31, "PBEsol": 2.08}, "η_in_HSE06": 0.55}, {"nucleus": "¹⁷O", "count": 1, "place_Å": "-0.29 -0.33 2.75", "from_the_nearest_atom_with_the_most_spin_Å": 3.32, "neighbours": "4 Al at 1.87 to 2.09 Å", "spin_on_each_atom": {"HSE06": 0.028, "DD-PBE0": 0.029, "r²SCAN": 0.024, "PBEsol": 0.022}, "spin_in_its_sphere_in_HSE06": {"s": 0.004, "p": 0.012}, "isotropic_a_MHz": {"HSE06": -34.5, "DD-PBE0": -35.7, "r²SCAN": -29.9, "PBEsol": -30.8}, "core's_part_of_a_in_HSE06_MHz": 1.63, "axial_b_MHz": {"HSE06": -3.0, "DD-PBE0": -3.21, "r²SCAN": -2.74, "PBEsol": -2.18}, "principal_values_in_HSE06_MHz": [-40.5, -31.5, -31.5], "axis_of_b_in_HSE06": "0.34 -0.37 0.87", "quadrupole_coupling_eQVzz/h_MHz": {"HSE06": 1.66, "DD-PBE0": 1.67, "r²SCAN": 1.61, "PBEsol": 1.53}, "η_in_HSE06": 0.72}, {"nucleus": "²⁷Al", "count": 1, "place_Å": "1.40 2.44 2.02", "from_the_nearest_atom_with_the_most_spin_Å": 4.08, "neighbours": "6 O at 1.77 to 2.11 Å", "spin_on_each_atom": {"HSE06": 0.006, "DD-PBE0": 0.006, "r²SCAN": 0.006, "PBEsol": 0.007}, "spin_in_its_sphere_in_HSE06": {"s": 0.003, "p": 0.003, "d": 0.001}, "isotropic_a_MHz": {"HSE06": 32.7, "DD-PBE0": 30.5, "r²SCAN": 33.2, "PBEsol": 41.1}, "axial_b_MHz": {"HSE06": 1.57, "DD-PBE0": 1.58, "r²SCAN": 1.54, "PBEsol": 1.41}, "principal_values_in_HSE06_MHz": [35.8, 31.2, 31.0], "axis_of_b_in_HSE06": "0.35 0.51 0.79", "quadrupole_coupling_eQVzz/h_MHz": {"HSE06": -15.5, "DD-PBE0": -15.6, "r²SCAN": -14.9, "PBEsol": -14.8}, "η_in_HSE06": 0.05}], "agreement_between_methods": {"about": "Each is against HSE06. The overlap is 1 − Σ|s − s′|/Σ(|s| + |s′|) over all atoms, and is 1 where their spins are the same. The counts and the mean are over the shells above that have a principal value of 5 MHz or more in HSE06, and the mean is of the changes' sizes, in the principal value whose axis lies nearest to that of HSE06's largest.", "DD-PBE0": {"overlap_of_the_atoms'_spins": 0.98, "shells_with_the_same_sign_of_a": "8 of 8", "same_strongest_shell": true, "mean_change_in_the_largest_principal_value_percent": 3}, "r²SCAN": {"overlap_of_the_atoms'_spins": 0.97, "shells_with_the_same_sign_of_a": "8 of 8", "same_strongest_shell": true, "mean_change_in_the_largest_principal_value_percent": 7}, "PBEsol": {"overlap_of_the_atoms'_spins": 0.92, "shells_with_the_same_sign_of_a": "8 of 8", "same_strongest_shell": true, "mean_change_in_the_largest_principal_value_percent": 12}}, "host_crystal": {"space_group": "R-3c", "primitive_cell_Å": ["-4.7596 0.0000 0.0000", "2.3798 -4.1219 0.0000", "-2.3798 1.3740 4.3321"], "supercell_matrix": [[-2, -3, -1], [0, 2, -1], [3, 0, -1]], "nearest_image_Å": 12.7}, "run_times": ["a rough start in PBEsol or PBEsol+U, an HSE06 relaxation, and the couplings in HSE06 and then in the three other methods, in VASP (191 atoms): 5,592 s on 16 vCPUs (AMD EPYC)."]}